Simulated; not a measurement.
{"formula": "YHf2ZrN4", "space_group": "Imma", "property": "orbital make-up of the electronic states", "method": {"name": "r²SCAN, with Löwdin's projections of the states", "program": "our DFT code", "known_error": "In our tests on 61 crystals, our DFT code and VASP agreed within 0.05 eV on a centre and 1 point on a share nine times in ten, but another choice of orbitals often changes a share by 10 to 60% of itself, and typically moves a centre by 0.1 eV, or by 0.3 for an early metal's d and 0.7 for a metal's p."}, "notes": ["Our DFT code projects the states on free atoms' orbitals, made orthogonal by Löwdin's method, and our own script averages over energy, so counts and shares are approximate.", "A shell's centre is the mean energy of the middle 80% of its filled states, over all its element's atoms, and its marks are the means around their 10% and 90% points. Its count includes its share of the bonds, so a formally empty shell has one too.", "What a shell has below the lowest energy that is counted, as in the 2s bands of N, O and F, is left out, so its count can be short.", "Energies are from the Fermi level, and states are counted down to −12 eV. A shell may have gaps between its marks, so its centre is a mean and needn't be a level. Weight in a distant band can pull a mark far out, and the centre too.", "Densities of states are of both spins, and are converged to about 5%, except beside narrow peaks and in dips. Those at the Fermi level are averaged over about 0.1 eV, so beside a steep edge they take in its tail.", "The rest of the states lies in shells that aren't named, such as most elements' outer s, or in no orbital, as between the atoms. Most metals' empty p shells aren't projected on, so their neighbours' counts and shares take in part of that weight.", "The d shell of Y is wide enough to take in part of the neighbours' states, so its weight in the filled states and at the Fermi level can be too high.", "These states are calculated without spin–orbit coupling, which would split Hf 5d."], "structure": {"cell": {"a": 6.525, "b": 6.55, "c": 9.237}, "sites": [["Y", "4c", 0.25, 0.25, 0.25], ["Hf", "4a", 0, 0, 0], ["Hf", "4d", 0.25, 0.25, 0.75], ["Zr", "4b", 0, 0, 0.5], ["N", "8h", 0, 0.0158, 0.7538], ["N", "8i", 0.2423, 0.25, 0.9924]], "relaxed_in": "r²SCAN", "starting_structure": "a calculated one from the Alexandria database"}, "values": {"filled_shells": {"Y 4d": {"electrons_per_atom": 1.7, "centre_eV": -4.28, "lower_mark_eV": -6.8, "upper_mark_eV": -0.7}, "Hf 5d": {"electrons_per_atom": 2.2, "centre_eV": -4.76, "lower_mark_eV": -6.9, "upper_mark_eV": -0.8}, "Zr 4d": {"electrons_per_atom": 2.5, "centre_eV": -3.88, "lower_mark_eV": -6.6, "upper_mark_eV": -0.4}, "N 2p": {"electrons_per_atom": 4.1, "centre_eV": -5.19, "lower_mark_eV": -6.8, "upper_mark_eV": -3.7}}, "states_at_the_fermi_level_per_eV_per_atom": 0.25, "mean_states_per_eV_per_atom_in_ranges_from_the_fermi_level": {"−1.5 to 0 eV": 0.19, "−0.3 to 0 eV": 0.23, "0 to 0.3 eV": 0.29, "0 to 1.5 eV": 0.35}, "shares_at_the_fermi_level_percent": {"Hf 5d": 34, "Zr 4d": 31, "N 2p": 17, "Y 4d": 15, "the rest": 3}, "states_at_the_fermi_level_per_eV_per_atom_of_its_element": {"Y 4d": 0.3, "Hf 5d": 0.33, "Zr 4d": 0.62, "N 2p": 0.084}}, "ground_state": {"method": "r²SCAN", "program": "our DFT code", "energy_above_hull_meV_per_atom": 41, "magnetic_order": "none"}, "notes_on_the_results": {"notes": ["Within 1.5 eV of the Fermi level the density of states, per eV and atom and averaged over about 0.1 eV, is highest (0.39) at +1.45 eV. Within 1.5 eV of the Fermi level it is lowest (0.12) at the lower end of that range."]}, "run_times": {"this_property": ["Our DFT code, r²SCAN single point with density of states (16 atoms, 7×7×7 k-mesh, 13×13×13 k-mesh for the density of states): 48 s on 16 vCPUs (AMD EPYC)."]}}